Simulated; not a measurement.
{"formula": "KCuHgCl5", "space_group": "C2/c", "property": "electric field gradients and quadrupole couplings", "method": {"name": "r²SCAN+U+rVV10 (U = 3 eV on Cu)", "program": "dft", "known_error": "These runs use the DFT code's usual PAW data, as the ground state did."}, "notes": ["The gradients are for atoms at rest. Vzz is the tensor's principal value of largest size. A coupling is the size of eQVzz/h, for the isotope's tabulated quadrupole moment Q (Stone, IAEA, INDC(NDS)-0833, 2021). A site's number counts its element's sites in the structure's order.", "Spin–orbit coupling is left out, which can move the gradients at and beside Hg. In our tests it moved some heavy elements' by next to nothing, and Bi's in Bi₂Se₃ by over half.", "We haven't compared a gradient at Hg with measurement, so the known error doesn't cover it.", "The gradients are those of the magnetic state, whose order, uneven filling of the orbitals or slight distortion can give a site a gradient or an asymmetry that the structure's symmetry forbids. Where it makes a site's atoms differ, the largest is given. An NQR line leaves out the hyperfine field of that order, which would split it.", "The remaining notes are on the crystal's structure and ground state.", "In our tests on five chlorides and bromides, the gap in r²SCAN with a U was up to 1.5 eV too narrow.", "r²SCAN+U+rVV10 can choose the wrong magnetic order, or give one to a crystal that really has none."], "caution": "The crystal's structure or ground state is in some doubt; see the notes after the results.", "structure": {"cell": {"a": 8.148, "b": 12.247, "c": 9.123, "beta": 112.37}, "sites": [["K", "4e", 0, 0.3435, 0.25], ["Cu", "4e", 0, 0.6753, 0.25], ["Hg", "4a", 0, 0, 0], ["Cl", "4e", 0, 0.0865, 0.25], ["Cl", "8f", 0.0931, 0.2121, 0.6031], ["Cl", "8f", 0.1562, 0.4408, 0.9439]], "relaxed_in": "r²SCAN+U+rVV10 (U = 3 eV on Cu)", "starting_structure": "a calculated one from the Alexandria database"}, "values": {"sites": {"K": {"Vzz_1e21_V_per_m2": 1.2, "asymmetry": 0.22, "isotope": "39K", "quadrupole_coupling_size_MHz": 1.75, "highest_NQR_line_MHz": 0.883}, "Cu": {"Vzz_1e21_V_per_m2": -18.0, "asymmetry": 0.02, "isotope": "63Cu", "quadrupole_coupling_size_MHz": 95.9, "highest_NQR_line_MHz": 47.9}, "Hg": {"Vzz_1e21_V_per_m2": -18.4, "asymmetry": 0.39, "Vzz_axis": "towards a neighbouring Cl", "isotope": "201Hg", "quadrupole_coupling_size_MHz": 172, "highest_NQR_line_MHz": 88.1}, "Cl1": {"Vzz_1e21_V_per_m2": 16.8, "asymmetry": 0.65, "isotope": "35Cl", "quadrupole_coupling_size_MHz": 33.2, "highest_NQR_line_MHz": 17.7}, "Cl2": {"Vzz_1e21_V_per_m2": 11.8, "asymmetry": 0.47, "isotope": "35Cl", "quadrupole_coupling_size_MHz": 23.3, "highest_NQR_line_MHz": 12.1}, "Cl3": {"Vzz_1e21_V_per_m2": 13.7, "asymmetry": 0.43, "isotope": "35Cl", "quadrupole_coupling_size_MHz": 27.1, "highest_NQR_line_MHz": 13.9}}}, "ground_state": {"method": "r²SCAN+U+rVV10", "program": "dft", "energy_above_hull_meV_per_atom": 70, "magnetic_order": "antiferromagnetic"}, "notes_on_the_results": {"notes": ["The remaining notes are on the crystal's structure and ground state.", "The electrons with a U may settle in several states, and this is the lowest that a search found in this cell."]}, "run_times": {"this_property": ["r²SCAN+U+rVV10 single point with electric field gradients (16 atoms, 100 k-points, spin-polarised): 3.8 min on 4 vCPUs (Intel Xeon)."]}}